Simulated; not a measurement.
{"formula": "BP", "space_group": "F-43m", "property": "the optical frequencies, with the atoms that move in each", "method": {"name": "lattice dynamics at Γ, starting from the crystal as relaxed in PBE", "program": "our DFT code", "run_in": "PBE", "as_run": ["Our DFT code calculated the vibrations at Γ by perturbation theory in PBE, for the relaxed crystal."], "in_general": "The harmonic frequencies at the zone centre of the primitive cell are calculated in the ground state's own method and magnetic order, for a metal or an insulator. They leave out the longitudinal shift, anharmonicity and the rest of the zone, so they can't show that a crystal is stable. Against 15 or more crystals' measurements, r²SCAN's and HSE06's highest frequency was typically 2 or 3% off, more if soft. Our DFT code gives the force constants, or VASP the forces on displaced atoms, from which our own scripts take them. The scripts impose the crystal's symmetry and the acoustic sum rule, and find the modes."}, "notes": ["Our DFT code calculated the vibrations at Γ by perturbation theory in PBE, for the relaxed crystal."], "values": {"lowest_optical_vibration_at_Γ_in_cm⁻¹": 800, "highest_vibration_at_Γ_without_the_longitudinal_shift_in_cm⁻¹": 800}, "structure": {"cell": {"a": 4.549}, "sites": [["B", "4a", 0, 0, 0], ["P", "4c", 0.25, 0.25, 0.25]], "relaxed_in": "PBE", "starting_structure": "a measured one from the Crystallography Open Database"}, "notes_on_the_results": {"notes": ["Optical vibrations at Γ in cm⁻¹: 800 (×3). Its kinetic energy is 74% B and 26% P. In a polar crystal these are the transverse frequencies.", "Each element's frequency in cm⁻¹, if one of its atoms moved in every primitive cell, all in step, with the other atoms held, as a root mean square over sites and directions: B 689 and P 407. That leaves out the forces between an atom and its own copies, the nearest 3.2 Å away, so an atom that moved alone could be far faster. The root mean square of all the frequencies at Γ, with the three acoustic ones as zero, is 566 cm⁻¹."]}, "run_times": {"this_calculation": ["Our DFT code, PBE DFPT Γ-point phonons with their ground state (2 atoms, 7×7×7 k-mesh): 1 s on 4 vCPUs (Intel Xeon)."]}}